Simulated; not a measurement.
{"material": "MoO₃ on HfNBr", "family": "stacked monolayers of unlike semiconductors", "design": {"first": "HfNBr", "second": "MoO3"}, "what": "The band offsets of one monolayer on another. The barrier for an electron is the second sheet's conduction edge less the first's, and for a hole the first's valence edge less the second's. Where a sheet's two faces are of different elements, the one named last faces the other sheet. A polar sheet's free structure may be given either way up. No sheet's stability was tested. Structures are Cartesian, in Å.", "method": "The programs are VASP 6.6.1 (our patched build r9) and our DFT code, both without spin polarisation. Each free sheet is relaxed in r²SCAN+rVV10 in VASP, within its structure type, after a rough relaxation in PBEsol. Its band edges against the vacuum are from HSE06 in VASP, plus a shift by spin–orbit coupling. Its r²SCAN edges, which are given for comparison, are also VASP's, without the coupling. For HfNBr, the spin–orbit shift is from r²SCAN in VASP. For MoO₃, the spin–orbit shift is from r²SCAN in VASP. A slightly strained common cell gives the spacing, the binding and the dipole that joining makes, which is added to the offsets. The stack is relaxed in r²SCAN+rVV10 in VASP, with no dipole correction, and then in our DFT code, with a dipole correction, to forces of 0.03 eV/Å. Its binding and dipole are from single points in r²SCAN+rVV10 in our DFT code, with a dipole correction and without spin–orbit coupling. The common cell stands for a twisted or incommensurate stack, on which the spacing and binding depend. The sheets' mixing of states and screening of each other are left out, as are excitons, and an alloy is one ordered cell. The check against measurements used only VASP, with spin–orbit shifts from r²SCAN, so the steps in our DFT code are untested against measurement.", "check_against_measurements": {"summary": "No barrier for electrons was scored against a measurement in this family. Five between dichalcogenides of Mo, W or Pt were missed by 0.07 eV on average (Baranowski 2017, Li 2021, Catanzaro 2023, Zhao 2024, Zhang 2025). The one that was found for another sheet, from MoS₂ into BN, is converted from two measurements for holes that disagree (Xing 2020, Huberich 2026), and the calculation is 1.3 eV under their mean. The barrier for holes failed its check, mostly through doubtful measurements that it missed by up to 2.8 eV, as from WSe₂ into SnS₂ (Zribi 2019). It was 0.4 to 0.5 eV too small into BN from three dichalcogenides (Ulstrup 2019, Sushko 2020, Magorrian 2022), and 0.4 too large from MoSe₂ into PbI₂ (Xiao 2020). From WS₂ into GaS it is 0.97 eV, against 0.58 for stoichiometric GaS and 0.92 for a sulphur-poor film (Lu 2021). The least change below is a guess from those misses. No binding energy was checked.", "properties": {"barrier for electrons": {"bar": "unchecked", "least_change_taken_as_resolved": "0.6 eV"}}, "failed": {"barrier for holes": "an error in a change of 1.12 eV, against a bar of 0.35 and 1.07 for predicting no change, mostly through three doubtful measurements among nine"}}, "caution": "Some of these results are doubtful; see the notes after them.", "first": {"name": "HfNBr", "formula": "HfNBr", "structure_type": "like β-ZrNCl", "edges_against_the_facing_vacuum_eV": {"r2SCAN": {"valence": -6.532, "conduction": -4.19}, "HSE06": {"valence": -6.974, "conduction": -3.95}, "HSE06_with_spin_orbit_shift": {"valence": -6.949, "conduction": -3.977}}, "edges_in_this_cell's_zone": ["0.17 Å⁻¹ from Γ", "K"], "gap_eV": 2.972, "least_direct_gap_eV": 3.448, "vacuum_rise_from_far_to_facing_side_eV": 0.0, "before_relaxing": {"symbols": ["Br", "Hf", "N", "N", "Hf", "Br"], "cell": [[3.62, 0.0, 0.0], [-1.81, 3.135012, 0.0], [0.0, 0.0, 20.620879]], "positions": [[1.81, 1.045004, 7.0], [0.0, 0.0, 9.010439], [-0.0, 2.090008, 9.460439], [0.0, 0.0, 11.160439], [-0.0, 2.090008, 11.610439], [1.81, 1.045004, 13.620879]]}, "relaxed": {"symbols": ["Br", "Hf", "N", "N", "Hf", "Br"], "cell": [[3.603052, 0.0, 0.0], [-1.801526, 3.120334, 0.0], [0.0, 0.0, 20.526347]], "positions": [[1.801526, 1.040111, 7.0], [0.0, -0.0, 8.972012], [0.0, 2.080223, 9.402258], [0.0, -0.0, 11.124088], [0.0, 2.080223, 11.554334], [1.801526, 1.040111, 13.526347]]}}, "second": {"name": "MoO3", "formula": "MoO3", "structure_type": "a double layer of distorted octahedra, as in α-MoO₃", "edges_against_the_facing_vacuum_eV": {"r2SCAN": {"valence": -8.872, "conduction": -6.752}, "HSE06": {"valence": -9.577, "conduction": -6.537}, "HSE06_with_spin_orbit_shift": {"valence": -9.576, "conduction": -6.539}}, "edges_in_this_cell's_zone": ["1.18 Å⁻¹ from Γ", "Γ"], "gap_eV": 3.037, "least_direct_gap_eV": 4.009, "vacuum_rise_from_far_to_facing_side_eV": 0.0, "before_relaxing": {"symbols": ["Mo", "O", "Mo", "O", "O", "O", "O", "O"], "cell": [[3.697, 0.0, 0.0], [0.0, 3.962, 0.0], [0.0, 0.0, 20.131664]], "positions": [[2.77275, 0.33677, 8.661814], [0.92425, 0.007528, 9.180178], [0.92425, 3.62523, 11.46985], [2.77275, 2.064598, 8.844766], [2.77275, 3.954472, 10.951486], [2.77275, 0.137878, 7.0], [0.92425, 1.897402, 11.286898], [0.92425, 3.824122, 13.131664]]}, "relaxed": {"symbols": ["Mo", "O", "Mo", "O", "O", "O", "O", "O"], "cell": [[3.667456, 0.0, 0.0], [0.0, 3.869042, 0.0], [0.0, 0.0, 20.28206]], "positions": [[2.750592, 0.274775, 8.664203], [0.916864, -0.008938, 9.208297], [0.916864, 3.594267, 11.617857], [2.750592, 2.016158, 8.907347], [2.750592, 3.877981, 11.073763], [2.750592, 0.137894, 7.0], [0.916864, 1.852884, 11.374713], [0.916864, 3.731148, 13.28206]]}}, "alignment": "type II, with electrons in MoO₃ and holes in HfNBr, 0.81 eV apart", "barriers_from_first_into_second_eV": {"electron": -2.162, "hole": 2.227}, "stack": {"principal_strains": [[0.0168, 0.009], [-0.0087, -0.016]], "spacing_A": 2.951, "rigid_binding_meV_per_A2": 9.84, "rise_of_second_sheet_by_the_dipole_eV": 0.399, "before_relaxing": {"symbols": ["Br", "Hf", "N", "N", "Hf", "Br", "Br", "Hf", "N", "N", "Hf", "Br", "Br", "Hf", "N", "N", "Hf", "Br", "Br", "Hf", "N", "N", "Hf", "Br", "Br", "Hf", "N", "N", "Hf", "Br", "Br", "Hf", "N", "N", "Hf", "Br", "Br", "Hf", "N", "N", "Hf", "Br", "Br", "Hf", "N", "N", "Hf", "Br", "Br", "Hf", "N", "N", "Hf", "Br", "Br", "Hf", "N", "N", "Hf", "Br", "Br", "Hf", "N", "N", "Hf", "Br", "Br", "Hf", "N", "N", "Hf", "Br", "Mo", "O", "Mo", "O", "O", "O", "O", "O", "Mo", "O", "Mo", "O", "O", "O", "O", "O", "Mo", "O", "Mo", "O", "O", "O", "O", "O", "Mo", "O", "Mo", "O", "O", "O", "O", "O", "Mo", "O", "Mo", "O", "O", "O", "O", "O", "Mo", "O", "Mo", "O", "O", "O", "O", "O", "Mo", "O", "Mo", "O", "O", "O", "O", "O", "Mo", "O", "Mo", "O", "O", "O", "O", "O", "Mo", "O", "Mo", "O", "O", "O", "O", "O", "Mo", "O", "Mo", "O", "O", "O", "O", "O"], "cell": [[7.270793, 0.0, 0.0], [-1e-06, 19.036159, 0.0], [0.0, 0.0, 29.832407]], "positions": [[3.635396, 4.230258, 7.0], [5.453094, 3.172693, 8.972012], [3.635396, 2.115129, 9.402258], [5.453094, 3.172693, 11.124088], [3.635396, 2.115129, 11.554334], [3.635396, 4.230258, 13.526347], [1.817698, 1.057565, 7.0], [3.635396, 0.0, 8.972012], [1.817697, 17.978594, 9.402258], [3.635396, 0.0, 11.124088], [1.817697, 17.978594, 11.554334], [1.817698, 1.057565, 13.526347], [3.635396, 10.575644, 7.0], [5.453094, 9.518079, 8.972012], [3.635395, 8.460515, 9.402258], [5.453094, 9.518079, 11.124088], [3.635395, 8.460515, 11.554334], [3.635396, 10.575644, 13.526347], [1.817698, 7.402951, 7.0], [3.635396, 6.345386, 8.972012], [1.817697, 5.287822, 9.402258], [3.635396, 6.345386, 11.124088], [1.817697, 5.287822, 11.554334], [1.817698, 7.402951, 13.526347], [-0.0, 4.230258, 7.0], [1.817698, 3.172693, 8.972012], [-0.0, 2.115129, 9.402258], [1.817698, 3.172693, 11.124088], [-0.0, 2.115129, 11.554334], [-0.0, 4.230258, 13.526347], [5.453095, 1.057565, 7.0], [0.0, 0.0, 8.972012], [5.453093, 17.978594, 9.402258], [0.0, 0.0, 11.124088], [5.453093, 17.978594, 11.554334], [5.453095, 1.057565, 13.526347], [3.635395, 16.92103, 7.0], [5.453093, 15.863466, 8.972012], [3.635395, 14.805901, 9.402258], [5.453093, 15.863466, 11.124088], [3.635395, 14.805901, 11.554334], [3.635395, 16.92103, 13.526347], [1.817697, 13.748337, 7.0], [3.635395, 12.690772, 8.972012], [1.817697, 11.633208, 9.402258], [3.635395, 12.690772, 11.124088], [1.817697, 11.633208, 11.554334], [1.817697, 13.748337, 13.526347], [-1e-06, 10.575644, 7.0], [1.817697, 9.518079, 8.972012], [-1e-06, 8.460515, 9.402258], [1.817697, 9.518079, 11.124088], [-1e-06, 8.460515, 11.554334], [-1e-06, 10.575644, 13.526347], [5.453094, 7.402951, 7.0], [-0.0, 6.345386, 8.972012], [5.453094, 5.287822, 9.402258], [-0.0, 6.345386, 11.124088], [5.453094, 5.287822, 11.554334], [5.453094, 7.402951, 13.526347], [-1e-06, 16.92103, 7.0], [1.817697, 15.863466, 8.972012], [-1e-06, 14.805901, 9.402258], [1.817697, 15.863466, 11.124088], [-1e-06, 14.805901, 11.554334], [-1e-06, 16.92103, 13.526347], [5.453094, 13.748337, 7.0], [-1e-06, 12.690772, 8.972012], [5.453093, 11.633208, 9.402258], [-1e-06, 12.690772, 11.124088], [5.453093, 11.633208, 11.554334], [5.453094, 13.748337, 13.526347], [3.036547, 0.440385, 21.168204], [1.218848, 19.197364, 20.62411], [1.218849, 3.706846, 18.21455], [3.036547, 2.153949, 20.92506], [3.036547, 3.986028, 18.758644], [3.036547, 0.305691, 22.832407], [1.218849, 1.993283, 18.457694], [1.218849, 3.841541, 16.550347], [3.036547, 4.247617, 21.168204], [1.218849, 3.968437, 20.62411], [1.218849, 7.514078, 18.21455], [3.036547, 5.96118, 20.92506], [3.036547, 7.79326, 18.758644], [3.036547, 4.112923, 22.832407], [1.218849, 5.800515, 18.457694], [1.218849, 7.648772, 16.550347], [3.036547, 8.054849, 21.168204], [1.218849, 7.775668, 20.62411], [1.218848, 11.32131, 18.21455], [3.036547, 9.768412, 20.92506], [3.036546, 11.600491, 18.758644], [3.036547, 7.920155, 22.832407], [1.218848, 9.607747, 18.457694], [1.218848, 11.456004, 16.550347], [3.036546, 11.862081, 21.168204], [1.218848, 11.5829, 20.62411], [1.218848, 15.128542, 18.21455], [3.036546, 13.575644, 20.92506], [3.036546, 15.407723, 18.758644], [3.036546, 11.727386, 22.832407], [1.218848, 13.414978, 18.457694], [1.218848, 15.263236, 16.550347], [3.036546, 15.669312, 21.168204], [1.218848, 15.390132, 20.62411], [1.218848, 18.935773, 18.21455], [3.036546, 17.382876, 20.92506], [3.036547, 0.178796, 18.758644], [3.036546, 15.534618, 22.832407], [1.218848, 17.22221, 18.457694], [1.218848, 19.070468, 16.550347], [6.671944, 0.440385, 21.168204], [4.854244, 19.197364, 20.62411], [4.854245, 3.706846, 18.21455], [6.671944, 2.153949, 20.92506], [6.671943, 3.986028, 18.758644], [6.671944, 0.305691, 22.832407], [4.854245, 1.993283, 18.457694], [4.854245, 3.841541, 16.550347], [6.671943, 4.247617, 21.168204], [4.854245, 3.968437, 20.62411], [4.854245, 7.514078, 18.21455], [6.671943, 5.96118, 20.92506], [6.671943, 7.79326, 18.758644], [6.671943, 4.112923, 22.832407], [4.854245, 5.800515, 18.457694], [4.854245, 7.648772, 16.550347], [6.671943, 8.054849, 21.168204], [4.854245, 7.775668, 20.62411], [4.854245, 11.32131, 18.21455], [6.671943, 9.768412, 20.92506], [6.671943, 11.600491, 18.758644], [6.671943, 7.920155, 22.832407], [4.854245, 9.607747, 18.457694], [4.854245, 11.456004, 16.550347], [6.671943, 11.862081, 21.168204], [4.854245, 11.5829, 20.62411], [4.854244, 15.128542, 18.21455], [6.671943, 13.575644, 20.92506], [6.671943, 15.407723, 18.758644], [6.671943, 11.727386, 22.832407], [4.854244, 13.414978, 18.457694], [4.854244, 15.263236, 16.550347], [6.671942, 15.669312, 21.168204], [4.854244, 15.390132, 20.62411], [4.854244, 18.935773, 18.21455], [6.671942, 17.382876, 20.92506], [6.671944, 0.178796, 18.758644], [6.671942, 15.534618, 22.832407], [4.854244, 17.22221, 18.457694], [4.854244, 19.070468, 16.550347]]}, "relaxed": {"symbols": ["Br", "Hf", "N", "N", "Hf", "Br", "Br", "Hf", "N", "N", "Hf", "Br", "Br", "Hf", "N", "N", "Hf", "Br", "Br", "Hf", "N", "N", "Hf", "Br", "Br", "Hf", "N", "N", "Hf", "Br", "Br", "Hf", "N", "N", "Hf", "Br", "Br", "Hf", "N", "N", "Hf", "Br", "Br", "Hf", "N", "N", "Hf", "Br", "Br", "Hf", "N", "N", "Hf", "Br", "Br", "Hf", "N", "N", "Hf", "Br", "Br", "Hf", "N", "N", "Hf", "Br", "Br", "Hf", "N", "N", "Hf", "Br", "Mo", "O", "Mo", "O", "O", "O", "O", "O", "Mo", "O", "Mo", "O", "O", "O", "O", "O", "Mo", "O", "Mo", "O", "O", "O", "O", "O", "Mo", "O", "Mo", "O", "O", "O", "O", "O", "Mo", "O", "Mo", "O", "O", "O", "O", "O", "Mo", "O", "Mo", "O", "O", "O", "O", "O", "Mo", "O", "Mo", "O", "O", "O", "O", "O", "Mo", "O", "Mo", "O", "O", "O", "O", "O", "Mo", "O", "Mo", "O", "O", "O", "O", "O", "Mo", "O", "Mo", "O", "O", "O", "O", "O"], "cell": [[7.270793, 0.0, 0.0], [-1e-06, 19.036159, 0.0], [0.0, 0.0, 29.863625]], "positions": [[3.720044, 4.227466, 7.038297], [5.535951, 3.179714, 9.002446], [3.717448, 2.119485, 9.427644], [5.534307, 3.195602, 11.130668], [3.717859, 2.137171, 11.560847], [3.70567, 4.266038, 13.496106], [1.900882, 1.049879, 7.060017], [3.720108, 19.043329, 9.028811], [1.903042, 17.98529, 9.453942], [3.721443, 0.022239, 11.160065], [1.902975, 17.998694, 11.587441], [1.911093, 1.105163, 13.521195], [3.719151, 10.601213, 7.052776], [5.536193, 9.538172, 9.003725], [3.718117, 8.472715, 9.411885], [5.535568, 9.534486, 11.131811], [3.719117, 8.470695, 11.54429], [3.710305, 10.568949, 13.517053], [1.901204, 7.41725, 7.034634], [3.720721, 6.358172, 8.989517], [1.903802, 5.294972, 9.405956], [3.72228, 6.363452, 11.115941], [1.902967, 5.304919, 11.539873], [1.915846, 7.411018, 13.483142], [7.35544, 4.227466, 7.038299], [1.900554, 3.179715, 9.002444], [7.352843, 2.119485, 9.427644], [1.898911, 3.195602, 11.130665], [7.353256, 2.137171, 11.560847], [7.341066, 4.266038, 13.496106], [5.536279, 1.049879, 7.060017], [7.355504, 19.043328, 9.028811], [5.538439, 17.985291, 9.453942], [0.086046, 0.022238, 11.160067], [5.538372, 17.998694, 11.587441], [5.546489, 1.105163, 13.521196], [3.719767, 16.924812, 7.077714], [5.536639, 15.877394, 9.042418], [3.718543, 14.817678, 9.459523], [5.535918, 15.883226, 11.175326], [3.718561, 14.819177, 11.592144], [3.715098, 16.951559, 13.55321], [1.901057, 13.768807, 7.07419], [3.719206, 12.710625, 9.030123], [1.901747, 11.647854, 9.438488], [3.71956, 12.706722, 11.161228], [1.901335, 11.641769, 11.571972], [1.904981, 13.751255, 13.544771], [7.354548, 10.601213, 7.052776], [1.900797, 9.538172, 9.003725], [7.353512, 8.472715, 9.411885], [1.900171, 9.534486, 11.13181], [7.354514, 8.470695, 11.54429], [7.345702, 10.56895, 13.517054], [5.5366, 7.41725, 7.034632], [7.356117, 6.358172, 8.98952], [5.5392, 5.294972, 9.405956], [0.086884, 6.363452, 11.115944], [5.538363, 5.304919, 11.539874], [5.551243, 7.411018, 13.483142], [7.355164, 16.924812, 7.077714], [1.901242, 15.877393, 9.042419], [7.353942, 14.817677, 9.459522], [1.900521, 15.883226, 11.175329], [7.353957, 14.819178, 11.592145], [7.350494, 16.951559, 13.55321], [5.536453, 13.768807, 7.074191], [7.354603, 12.710625, 9.030124], [5.537144, 11.647854, 9.438486], [7.354957, 12.706722, 11.161229], [5.536731, 11.641769, 11.571971], [5.540378, 13.751255, 13.544772], [2.950869, 0.390787, 21.144014], [1.13615, 0.133233, 20.581395], [1.175177, 3.731547, 18.127982], [2.962373, 2.131352, 20.864977], [2.980471, 3.982624, 18.693499], [2.948521, 0.283428, 22.805752], [1.146235, 1.984912, 18.383344], [1.205133, 3.847842, 16.465055], [2.978617, 4.195395, 21.146845], [1.15616, 3.937726, 20.581459], [1.109028, 7.543305, 18.153314], [2.961714, 5.938404, 20.883669], [2.94019, 7.792209, 18.719585], [2.982647, 4.075251, 22.8077], [1.14251, 5.795686, 18.401979], [1.075198, 7.671827, 16.491956], [2.94236, 8.005083, 21.164318], [1.12968, 7.745665, 20.600796], [1.165922, 11.34922, 18.136075], [2.958667, 9.746642, 20.893868], [2.97448, 11.601274, 18.700849], [2.938106, 7.889401, 22.825558], [1.142443, 9.606623, 18.418529], [1.187315, 11.450704, 16.471721], [2.973143, 11.816066, 21.154871], [1.152168, 11.555791, 20.592032], [1.141637, 15.158532, 18.126144], [2.963893, 13.555588, 20.873895], [2.960177, 15.405561, 18.691022], [2.976013, 11.713162, 22.816939], [1.145595, 13.412199, 18.388701], [1.139827, 15.282252, 16.463129], [2.960442, 15.621, 21.146206], [1.142826, 15.359825, 20.583518], [1.124642, 18.956057, 18.125601], [2.959059, 17.362141, 20.870917], [2.949974, 0.176537, 18.686395], [2.960246, 15.511566, 22.807793], [1.140943, 17.215203, 18.415131], [1.10689, 0.003143, 16.460741], [6.586266, 0.390789, 21.14401], [4.771545, 0.133233, 20.581397], [4.810574, 3.731549, 18.127981], [6.59777, 2.131349, 20.864962], [6.615869, 3.982625, 18.693499], [6.58392, 0.283433, 22.805749], [4.781631, 1.98491, 18.383345], [4.840531, 3.847842, 16.465054], [6.614012, 4.195394, 21.146843], [4.791556, 3.937725, 20.58146], [4.744424, 7.543301, 18.153316], [6.59711, 5.938403, 20.883671], [6.575588, 7.792209, 18.719586], [6.618044, 4.075246, 22.807699], [4.777907, 5.795688, 18.401979], [4.710598, 7.671827, 16.491959], [6.577756, 8.005082, 21.164318], [4.765076, 7.745668, 20.600792], [4.80132, 11.349224, 18.136074], [6.594063, 9.746643, 20.893867], [6.609875, 11.601274, 18.700854], [6.573502, 7.889401, 22.825558], [4.77784, 9.606622, 18.418529], [4.822714, 11.450704, 16.471721], [6.60854, 11.816066, 21.154873], [4.787565, 11.555791, 20.592035], [4.777034, 15.15853, 18.126144], [6.599289, 13.555588, 20.873905], [6.595575, 15.40556, 18.691022], [6.611408, 11.713162, 22.816942], [4.780992, 13.4122, 18.388699], [4.775223, 15.282253, 16.463129], [6.595837, 15.621, 21.146206], [4.778222, 15.359825, 20.583515], [4.760038, 18.956059, 18.125602], [6.594456, 17.36214, 20.870915], [6.585369, 0.176536, 18.686394], [6.595642, 15.511567, 22.807793], [4.77634, 17.215203, 18.415131], [4.742286, 0.003144, 16.460741]]}}, "notes_on_the_results": {"warnings": ["Whatever its alignment is said to be, the junction has next to no gap, by HSE06's or r²SCAN's edges or at the k-points of the strained stack. Electrons can then cross between the sheets, which the stack's coarse k-mesh counts badly, so the dipole, the barriers and the type of alignment are unreliable.", "HfNBr isn't polar when free, but distorts in the stack. By our DFT code's single point on that sheet alone, the vacuum level then falls by 0.05 eV across it (2% of the smaller gap), from the first sheet's side to the second's. The dipole and the barriers leave that step out."]}, "run_times": ["relaxation in r²SCAN+rVV10, in our DFT code (152 atoms): 503 s on 16 vCPUs (Intel Xeon).", "single point in r²SCAN+rVV10, in our DFT code, 3 runs (72 to 152 atoms): 52 to 148 s each on 16 vCPUs (Intel Xeon)."]}